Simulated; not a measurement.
{"formula": "C18H16N2O2", "space_group": "P-1", "property": "orbital make-up of the electronic states", "method": {"name": "r²SCAN+rVV10, with Löwdin's projections of the states", "program": "our DFT code", "known_error": "In our tests on 61 crystals, our DFT code and VASP agreed within 0.05 eV on a centre and 1 point on a share nine times in ten, but another choice of orbitals often changes a share by 10 to 60% of itself, and typically moves a centre by 0.1 eV, or by 0.3 for an early metal's d and 0.7 for a metal's p."}, "notes": ["Our DFT code projects the states on free atoms' orbitals, made orthogonal by Löwdin's method, and our own script averages over energy, so counts and shares are approximate.", "A shell's centre is the mean energy of the middle 80% of its filled states, over all its element's atoms, and its marks are the means around their 10% and 90% points. Its count includes its share of the bonds, so a formally empty shell has one too.", "Energies are from the valence-band top, and states are counted down to −12 eV. A shell may have gaps between its marks, so its centre is a mean and needn't be a level. Weight in a distant band can pull a mark far out, and the centre too.", "The shares of the highest filled and the lowest empty state are means over any states that are degenerate with them. Those within 0.3 eV can differ, since a flatter band nearby can outweigh that state.", "The rest of the states lies in shells that aren't named, such as most elements' outer s, or in no orbital, as between the atoms.", "The remaining notes are on the crystal's structure and ground state.", "In a crystal of molecules, the gap in r²SCAN+rVV10 was typically 35 to 45% narrower than by G₀W₀ in our tests."], "caution": "Some of these results are doubtful; see the notes after them.", "structure": {"cell": {"a": 7.333, "b": 9.826, "c": 10.404, "alpha": 79.22, "beta": 74.16, "gamma": 76.55}, "sites": [["C", "2i", 0.0226, 0.154, 0.1598], ["C", "2i", 0.0503, 0.1519, 0.4206], ["C", "2i", 0.1312, 0.8258, 0.6054], ["C", "2i", 0.145, 0.8245, 0.7369], ["C", "2i", 0.1594, 0.6331, 0.302], ["C", "2i", 0.1695, 0.5348, 0.2193], ["C", "2i", 0.2036, 0.1348, 0.1875], ["C", "2i", 0.2066, 0.7633, 0.2433], ["C", "2i", 0.2184, 0.1331, 0.319], ["C", "2i", 0.2281, 0.5683, 0.0791], ["C", "2i", 0.2392, 0.4636, 0.9943], ["C", "2i", 0.2632, 0.7887, 0.1035], ["C", "2i", 0.3022, 0.4753, 0.8594], ["C", "2i", 0.3154, 0.3652, 0.7799], ["C", "2i", 0.3208, 0.1323, 0.7672], ["C", "2i", 0.3431, 0.3975, 0.6397], ["C", "2i", 0.3492, 0.1562, 0.6278], ["C", "2i", 0.3599, 0.2923, 0.5628], ["H", "2i", 0.0132, 0.1532, 0.0578], ["H", "2i", 0.061, 0.1486, 0.5229], ["H", "2i", 0.1141, 0.6092, 0.4108], ["H", "2i", 0.1327, 0.432, 0.2608], ["H", "2i", 0.2013, 0.8447, 0.3024], ["H", "2i", 0.1901, 0.3683, 0.0484], ["H", "2i", 0.2618, 0.8116, 0.5255], ["H", "2i", 0.3028, 0.8888, 0.0542], ["H", "2i", 0.3151, 0.7662, 0.8585], ["H", "2i", 0.3156, 0.0267, 0.8203], ["H", "2i", 0.3473, 0.571, 0.8026], ["H", "2i", 0.3604, 0.1197, 0.3371], ["H", "2i", 0.3389, 0.158, -0.0007], ["H", "2i", 0.3497, 0.5055, 0.5938], ["H", "2i", 0.3623, 0.0693, 0.5733], ["H", "2i", 0.3827, 0.3149, 0.454], ["O", "2i", 0.3229, 0.8037, 0.7602], ["O", "2i", 0.3677, 0.117, 0.0892], ["N", "2i", 0.2749, 0.6949, 0.0231], ["N", "2i", 0.3042, 0.2328, 0.8419]], "relaxed_in": "r²SCAN+rVV10", "starting_structure": "a measured one from the Crystallography Open Database"}, "values": {"filled_shells": {"C 2p": {"electrons_per_atom": 2.8, "centre_eV": -5.18, "lower_mark_eV": -9.6, "upper_mark_eV": -1.4}, "H 1s": {"electrons_per_atom": 0.7, "centre_eV": -6.33, "lower_mark_eV": -10.2, "upper_mark_eV": -3.6}, "O 2p": {"electrons_per_atom": 4.7, "centre_eV": -4.69, "lower_mark_eV": -9.2, "upper_mark_eV": -1.1}, "N 2p": {"electrons_per_atom": 3.6, "centre_eV": -4.48, "lower_mark_eV": -10.3, "upper_mark_eV": -1.6}}, "shares_within_0.3_eV_of_the_valence_band_top_percent": {"C 2p": 73, "O 2p": 25, "N 2p": 1, "the rest": 1}, "shares_within_0.3_eV_of_the_conduction_band_bottom_percent": {"C 2p": 78, "N 2p": 18, "the rest": 3}, "shares_of_the_highest_filled_state_percent": {"C 2p": 72, "O 2p": 26, "N 2p": 1, "the rest": 1}, "shares_of_the_lowest_empty_state_percent": {"C 2p": 76, "N 2p": 19, "the rest": 4}}, "ground_state": {"method": "r²SCAN+rVV10", "program": "our DFT code", "energy_above_hull_meV_per_atom": 199, "magnetic_order": "none"}, "notes_on_the_results": {"notes": ["What a shell has below the lowest energy that is counted, as in the 2s bands of N, O and F, is left out, so its count can be short. That limit may run through a band here, so the marks and centres of H 1s and N 2p may depend on it.", "The remaining notes are on the crystal's structure and ground state.", "Its volume ends 6% smaller than in the measured structure from which it began. The calculation leaves out thermal and zero-point expansion."]}, "run_times": {"this_property": ["Our DFT code, r²SCAN+rVV10 single point with density of states (76 atoms, 36 k-points, 288-point k-mesh for the density of states): 2.6 min on 16 vCPUs (AMD EPYC)."]}}